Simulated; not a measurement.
{"formula": "Sc5Te8", "space_group": "C2/m", "property": "electric field gradients and quadrupole couplings", "method": {"name": "r²SCAN+rVV10", "program": "dft", "known_error": "In our tests on 74 crystals, 83 quadrupole couplings of various elements lay typically 10% from the measured ones, and within 25% four times in five, though small ones can be far off."}, "notes": ["The gradients are for atoms at rest. Vzz is the tensor's principal value of largest size. A coupling is the size of eQVzz/h, for the isotope's tabulated quadrupole moment Q (Stone, IAEA, INDC(NDS)-0833, 2021). A site's number counts its element's sites in the structure's order.", "Spin–orbit coupling is left out, which can move the gradients at and beside Te. In our tests it moved some heavy elements' by next to nothing, and Bi's in Bi₂Se₃ by over half."], "caution": "Some of these results are doubtful; see the notes after them.", "values": {"sites": {"Sc1": {"Vzz_1e21_V_per_m2": -1.0, "asymmetry": 0.12, "Vzz_axis": "along a", "isotope": "45Sc", "quadrupole_coupling_size_MHz": 5.35, "highest_NQR_line_MHz": 1.14}, "Sc2": {"Vzz_1e21_V_per_m2": -1.23, "asymmetry": 0.58, "Vzz_axis": "at 44° to its shortest bond (to Te)", "isotope": "45Sc", "quadrupole_coupling_size_MHz": 6.55, "highest_NQR_line_MHz": 1.35}, "Sc3": {"Vzz_1e21_V_per_m2": -1.29, "asymmetry": 0.04, "Vzz_axis": "at 28° to its shortest bond (to Te)", "isotope": "45Sc", "quadrupole_coupling_size_MHz": 6.87, "highest_NQR_line_MHz": 1.47}, "Te1": {"Vzz_1e21_V_per_m2": 4.87, "asymmetry": 0.62}, "Te2": {"Vzz_1e21_V_per_m2": 1.38, "asymmetry": 0.41}, "Te3": {"Vzz_1e21_V_per_m2": 4.52, "asymmetry": 0.92}}}, "structure": {"cell": {"a": 13.541, "b": 8.198, "c": 9.709, "beta": 133.4}, "sites": [["Sc", "2a", 0, 0, 0], ["Sc", "4h", 0, 0.263, 0.5], ["Sc", "4i", 0.2637, 0, 0.0094], ["Te", "4i", 0.0344, 0, 0.3295], ["Te", "4i", 0.4525, 0, 0.6658], ["Te", "8j", 0.2073, 0.2479, 0.1699]], "relaxed_in": "r²SCAN+rVV10", "starting_structure": "a calculated one from the Alexandria database"}, "ground_state": {"method": "r²SCAN+rVV10", "program": "dft", "energy_above_hull_meV_per_atom": 29, "magnetic_order": "none"}, "notes_on_the_results": {"notes": ["At Te1, Te2 and Te3, a coarser mesh of k-points may change the gradient by up to a quarter, or by 0.04 × 10²¹ V/m² where it is small.", "Where the asymmetry is near 1, Vzz's sign and axis say little."]}, "run_times": {"this_property": ["r²SCAN+rVV10 single point with electric field gradients, 2 runs (13 atoms): 20 s (240 k-points) and 32 s (500 k-points) on 16 vCPUs (AMD EPYC)."]}}